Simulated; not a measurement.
{"formula": "DyPd2Ge2", "space_group": "I4/mmm", "property": "Bader charges", "method": {"name": "r²SCAN, with Bader's analysis of the density", "program": "our DFT code", "known_error": "In our tests on ten compounds of lanthanides with 4f in the core, our DFT code's charge on the lanthanide was 0.03 to 0.08 e higher than VASP's, and no other element's differed by more."}, "notes": ["A Bader charge is not an oxidation state: in a salt it's usually smaller, and in an alloy it also counts how the atoms share the space.", "Our own script averages the atoms' charges, and gives any maximum of the density on a bond between two like atoms of a non-metal or metalloid to those atoms.", "Electrons between the atoms, as in an electride, count as an atom's unless the density has a maximum there.", "The remaining notes are on the crystal's structure and ground state.", "Dy is calculated as trivalent, with its 4f electrons held in the core, so their moment and levels are left out. Its PAW file is pslibrary's, regenerated with an added f projector that was set by agreement with VASP."], "caution": "The crystal's structure or ground state is in some doubt; see the notes after the results.", "values": {"mean_charges_e": {"Dy": 1.69, "Pd": -0.61, "Ge": -0.23}, "mean_basin_volumes_Å3": {"Dy": 17.2, "Pd": 18.9, "Ge": 17.8}}, "structure": {"cell": {"a": 4.223, "c": 10.142}, "sites": [["Dy", "2a", 0, 0, 0], ["Pd", "4d", 0, 0.5, 0.25], ["Ge", "4e", 0, 0, 0.3811]], "relaxed_in": "r²SCAN", "starting_structure": "a calculated one from the Materials Project"}, "ground_state": {"method": "r²SCAN", "program": "our DFT code", "energy_above_hull_meV_per_atom": 0, "magnetic_order_without_4f_moments": "none"}, "notes_on_the_results": {"notes": ["The remaining notes are on the crystal's structure and ground state.", "Learned potentials relaxed some other structures of this formula and put them higher, and DFT didn't calculate them, so one may still be lower."]}, "run_times": {"this_property": ["Our DFT code, r²SCAN single point with Bader charges (5 atoms, 972 k-points): 17 s on 4 vCPUs (AMD EPYC)."]}}